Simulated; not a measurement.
{"step": "Rh(CH2CHCH2)(CO)* → Rh(CH2CHCH2)* + CO*", "face": "Rh(100)", "about": "Part of a network of reactions for the thermal atomic layer deposition of Rh on itself. The slab was cut from the crystal at rev-vdW-DF2's lattice (a = 3.811 Å), and is 7.6 Å thick, with its lowest 60% of atoms held. In rev-vdW-DF2 its surface energy is 14% above that of the lowest face that was tried, (111). In rev-vdW-DF2's tests of this slab with Cl, CO and an adatom, a finer k-mesh than the energies' moved an energy of adsorption by up to 0.01 eV (0.6%), a wider cell (where the site was the same) by 0.007 eV (0.4%), and more held layers by 0.02 eV (1.1%), where the percentages are of those energies' mean size.", "method": "Plane-wave PAW DFT in our DFT code. rev-vdW-DF2 made the structures and vibrations, from starts that learned potentials proposed, and r²SCAN+rVV10, optB88-vdW and RPBE are single points on those structures. optB88-vdW is close kin to rev-vdW-DF2, so their agreement shows little, and RPBE has no dispersion, so it binds large fragments too weakly. A star marks what is adsorbed. Each fragment is alone in its cell on a clean face, where a film that grows is crowded and rough. Energies are electronic, with no zero-point energy unless they say so. The slab is Rh80, with its lowest 48 atoms held, in a cell of 1.16 nm² by 25 Å, with a dipole correction. Its k-mesh is 2×2 shifted for structures and 3×3 for energies, which are extrapolated from a Gaussian smearing of 0.2 eV. Each energy had a search for lower electronic states. rev-vdW-DF2's also tested for a magnet, and the other methods have spin only where it found one. Wavenumbers are with the slab held still, so by the reduced mass the stretch of a bond to one of its atoms is too low, by up to about half where that atom is much the lighter. Reactants and products are each at their lowest found, and apart, from runs that aren't among those timed here. Atoms count as bonded within 1.22 times the sum of their covalent radii plus 0.1 Å, and hollows of different stacking aren't told apart.", "search": "The learned potential PET-MAD began 18 scans and 40 guesses with the bonds half made, and refined the lowest, which it also tried at 24 other places. Another learned potential climbed from 32 copies of the lowest tops. DFT tried 4 of the lowest paths, and a lower one may exist. Moves between sites and conformers are taken to be faster than the step. One calculator jumped between all these structures, which is the likely cause of any warning on its trajectory's energy.", "known_errors": ["Against 15 barriers of small molecules on Ru, Rh, Ir and NiAl, derived from measurements (three are those of functionals that match molecular beams, one of them RPBE), the mean absolute error was 0.41 eV (46% of the mean size) in rev-vdW-DF2, 0.50 (55%) in r²SCAN+rVV10, 0.35 (39%) in optB88-vdW and 0.16 (18%) in RPBE. On average rev-vdW-DF2 put the 7 from the gas 0.56 eV (77%) too low, the 5 splittings on the surface 0.29 eV (31%) too low and the 3 recombinations 0.28 eV (22%) too high. In rev-vdW-DF2, 29 differences between them of over 0.2 eV (0.87 on average) were 58% off, and 86% had the right sign. So rev-vdW-DF2 missed our pass mark (0.2 eV and 25%, with differences under 50% off and 85% right in sign). RPBE met it. Trends between faces are barely tested. No measured case had a halogen, a precursor or a large ligand, or was on Mo or a silicide.", "In all 26 whole reactions that were checked against tabulated enthalpies (of metal halides, carbonyls and RuO₄), all four methods put the way from the gaseous precursor to the film too far uphill, by a mean 1.6 to 1.9 eV a molecule (47% to 57% of the mean size). Their spread doesn't show this error, and how it's shared among the steps is unknown.", "A random 162 steps were searched again on PET-MAD alone, about three times as hard and from another seed. In rev-vdW-DF2 its top was over 0.1 eV lower (about 14% of a typical barrier) in 24, and that much higher in 11. Only 10 of the lower ones were converged saddles that lead to the products, and those were at most 0.5 eV lower.", "As a test of the program alone, VASP made r²SCAN+rVV10 single points on the same structures for 1099 steps of smaller fragments without spin. Its barriers differed from our DFT code's by a mean 0.004 eV (0.6% of their mean size), and by at most 0.03."], "outcome": "The top is a saddle that was converged on DFT's forces, with a negative curvature along its mode. DFT relaxations from its two sides gave the structures before and after it. Those could stop at 0.05 eV/Å, so either may be a shelf and no true minimum.", "top_above_the_reactants_eV": {"rev-vdW-DF2": 0.23, "r²SCAN+rVV10": 0.17, "optB88-vdW": 0.23, "RPBE": 0.26, "range": "0.09 eV, 40% of their mean size (0.06 eV without RPBE)"}, "reaction_energy_eV": {"rev-vdW-DF2": -0.01, "r²SCAN+rVV10": 0.02, "optB88-vdW": -0.07, "RPBE": -0.15, "range": "0.17 eV, of values near zero (0.09 eV without RPBE)", "signs": "too near zero to tell"}, "rates": {"about": "By transition-state theory, at kT/h over the highest in free energy of the top and the two sides, with no tunnelling, diffusion or count of equivalent paths. Where two fragments meet, a constant is per site, and is to be multiplied by both coverages. The adsorbate's atoms vibrate harmonically on a rigid slab, with imaginary modes and those under 50 cm⁻¹ raised to that, which understates the entropy of what is loosely bound.", "°C": [200, 300, 400], "forward": {"rev-vdW-DF2_zero_point_change_to_the_top_eV": -0.01, "rev-vdW-DF2_prefactor_over_the_top_at_300_°C_per_s": "2.4e+12", "log10_rate_constant_per_s": {"rev-vdW-DF2": [10.0, 10.4, 10.7], "r²SCAN+rVV10": [10.6, 10.9, 11.1], "optB88-vdW": [10.0, 10.4, 10.7], "RPBE": [9.7, 10.2, 10.5], "range": [0.9, 0.7, 0.6], "range_without_RPBE": [0.6, 0.5, 0.4]}}, "backward": {"rev-vdW-DF2_zero_point_change_to_the_top_eV": -0.03, "rev-vdW-DF2_prefactor_over_the_top_at_300_°C_per_s": "2.1e+12", "log10_rate_constant_per_s": {"rev-vdW-DF2": [10.0, 10.4, 10.7], "r²SCAN+rVV10": [11.0, 11.2, 11.4], "optB88-vdW": [9.4, 9.9, 10.2], "RPBE": [8.3, 9.0, 9.5], "range": [2.7, 2.2, 1.9], "range_without_RPBE": [1.6, 1.3, 1.2]}}}, "in_rev-vdW-DF2": {"apart": {"Rh(CH2CHCH2)(CO)*": "Rh to 4 Rh; C to 1 Rh (×4)", "Rh(CH2CHCH2)*": "Rh to 4 Rh; C to 1 Rh (×2)", "CO*": "C to 2 Rh"}, "along_the_path": {"before": {"eV_against_the_top_on_the_structures_mesh": -0.21, "parting_Rh1–C10_Å": 2.0, "bonded": "Rh to 4 Rh; C to 2 Rh; C to 1 Rh (×3)"}, "top": {"eV_against_the_top_on_the_structures_mesh": 0.0, "parting_Rh1–C10_Å": 2.69, "bonded": "Rh to 4 Rh; C to 2 Rh; C to 1 Rh (×3)"}, "after": {"eV_against_the_top_on_the_structures_mesh": -0.22, "parting_Rh1–C10_Å": 3.14, "bonded": "Rh to 4 Rh; C to 2 Rh (×2); C to 1 Rh (×2)"}}, "at_the_top": {"bonds_to_the_slab_Å": {"Rh1–Rh(s)": [2.54, 2.55, 2.58, 2.6], "C2–Rh(s)": [2.19, 2.45], "C5–Rh(s)": [2.2], "C7–Rh(s)": [2.1], "C10–Rh(s)": [1.85]}, "own_bonds_Å": {"C2–C5": 1.44, "Rh1–C7": 2.35, "C5–C7": 1.47, "Rh1–H8": 1.88, "C7–H8": 1.16, "C10–O11": 1.17}, "bader_charge_e": -0.35, "bader_charges_e": {"Rh1": 0.09, "C2": -0.17, "C5": -0.06, "C7": -0.15, "C10": 0.88, "O11": -1.11}, "work_function_eV": {"clean": 5.37, "with_it": 4.85}, "d_band_centre_of_the_bonded_atoms_when_clean_eV": -1.69, "largest_move_of_a_slab_atom_Å": 0.22, "wavenumbers_cm-1": "84i 31 98 109 129 151 164 181 235 316 343 367 419 437 480 641 710 825 899 955 960 1122 1148 1206 1288 1344 1396 1910 2349 2644 2939 3029 3070", "structure_Å": "Rh1 0.00 0.00 1.75; C2 2.50 -4.06 1.94; H3 2.44 -5.05 2.39; H4 3.53 -3.61 2.01; C5 1.42 -3.14 2.14; H6 0.50 -3.53 2.60; C7 1.60 -1.68 2.13; H8 0.88 -1.20 2.90; H9 2.62 -1.34 2.37; C10 -1.56 2.19 1.91; O11 -1.65 2.55 3.01; Rh(s) 1.39 -1.31 0.07; Rh(s) 1.34 1.43 0.04; Rh(s) -1.40 -1.27 0.04; Rh(s) -1.44 1.49 0.20; Rh(s) 1.30 -3.99 0.11; Rh(s) 4.06 -3.99 0.06"}}, "run_times": ["a search for a fragment's poses with the learned potential PET-MAD (91 atoms): 996 s on 16 vCPUs (AMD EPYC).", "a search for a step's saddles with the learned potential PET-MAD (91 atoms): 566 s on 16 vCPUs (Intel Xeon).", "rev-vdW-DF2 search for a saddle and its ends in our DFT code, with the learned potential PET-MAD choosing the steps, 2 runs (91 atoms): 1,146 to 1,501 s each on 16 vCPUs (Intel Xeon).", "rev-vdW-DF2 relaxation of a slab in our DFT code (80 atoms): 67 s on 16 vCPUs (Intel Xeon).", "rev-vdW-DF2 single point on a slab in our DFT code, with a search for lower electronic states, 3 runs (80 to 91 atoms): 36 to 897 s each on 16 vCPUs (AMD EPYC, Intel Xeon).", "r²SCAN+rVV10 single point on a slab in our DFT code, with a search for lower electronic states, 2 runs (80 to 91 atoms): 157 to 268 s each on 16 vCPUs (AMD EPYC).", "optB88-vdW single point on a slab in our DFT code, with a search for lower electronic states, 2 runs (80 to 91 atoms): 58 to 129 s each on 16 vCPUs (AMD EPYC, Intel Xeon).", "RPBE single point on a slab in our DFT code, with a search for lower electronic states, 2 runs (80 to 91 atoms): 67 to 153 s each on 16 vCPUs (Intel Xeon).", "searches for saddles and their ends with a learned potential, and not DFT (91 atoms): 26 s on one shared H100.", "rev-vdW-DF2 force constants of an adsorbate by finite differences in our DFT code, 2 runs (91 atoms): 919 to 2,506 s each on 16 vCPUs (Intel Xeon)."]}